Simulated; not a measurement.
{"formula": "CsNdCr2O8", "space_group": "P2/c", "property": "refractive index and optical absorption", "method": {"name": "r²SCAN by independent particles, moved to HSE06's gap, without excitons, local fields, phonons or spin–orbit coupling", "program": "our DFT code", "known_error": "We have no test with 4f electrons held in the core, and in our tests on 54 other crystals with direct gaps over 1.2 eV, it missed the refractive index measured below the gap by 3% on average."}, "notes": ["The 4f electrons of Nd are held in the core, so every transition from or to them is missing, and the real crystal can absorb light below these onsets.", "The chromate ion also absorbs light below this gap, by an excitation within the ion, so the gap is no edge of absorption. The onsets and the Abbe number are then too high, and the index too low.", "The onsets share the error of HSE06's gap. We have no test on chromates, and in our tests on 35 oxides of other early transition metals with wide gaps, HSE06 lay 1.0 eV above the measured edge of absorption on average.", "The remaining notes are on the crystal's structure and ground state.", "Nd is calculated as trivalent, with its 4f electrons held in the core, so their moment and levels are left out. Its PAW file is pslibrary's, regenerated with an added f projector that was set by agreement with VASP.", "The gap in r²SCAN is usually too narrow, but the 4f levels that are left out, above all Pr's and Tb's, can really lie inside a wide gap, and make the real one narrower still."], "values": {"refractive_index_at_long_wavelengths": 1.96, "electronic_permittivity": 3.86, "refractive_index_at_589_nm": 2.03, "refractive_index_at_589_nm_by_polarisation": {"at 31° from c": 1.93, "at 24° from a": 2.07, "along b": 2.08}, "birefringence_at_long_wavelengths": 0.124, "birefringence_at_589_nm": 0.142, "abbe_number": 20, "onset_of_direct_absorption_at_1_per_μm_eV": 4.42, "onset_above_band_gap_eV": 0.04, "onset_of_direct_absorption_at_10_per_μm_eV": 4.48, "direct_absorption_at_589_nm_per_μm": 0, "efficiency_of_an_ideal_solar_cell_0.5_μm_thick_by_direct_absorption_percent": 0.0}, "structure": {"cell": {"a": 9.282, "b": 5.544, "c": 7.906, "beta": 97.61}, "sites": [["Cs", "2e", 0, 0.179, 0.25], ["Nd", "2f", 0.5, 0.0938, 0.25], ["Cr", "4g", 0.2844, 0.329, 0.8261], ["O", "4g", 0.1366, 0.3166, 0.9097], ["O", "4g", 0.2732, 0.1505, 0.6598], ["O", "4g", 0.3184, 0.3904, 0.2753], ["O", "4g", 0.4265, 0.211, 0.9527]], "relaxed_in": "r²SCAN", "starting_structure": "a calculated one from the Open Quantum Materials Database"}, "ground_state": {"method": "r²SCAN", "program": "our DFT code", "energy_above_hull_meV_per_atom": 0, "magnetic_order_without_4f_moments": "none"}, "notes_on_the_results": {"notes": ["Every transition is moved up by 1.19 eV, which makes the least direct gap 4.39 eV, as in HSE06. That is also its band gap.", "The transition across r²SCAN's least direct gap, at Γ, is forbidden or nearly so: its Kane energy 2|p|²/m is under 0.01 eV. The first transition at that point whose mean Kane energy is 1 eV or more lies 2.08 eV higher. But absorption is strong just above that gap, so the transition across the least direct gap doesn't describe the edge.", "The polarisations' onsets lie close together: their spread, from where one reaches 1 per μm to where all do, is 0.03 eV.", "Up to 11 eV, the mean ε₂, smoothed by 0.1 eV, has peaks of 5.7 at 4.9 eV, 4.3 at 6.7 eV, 5.3 at 8.4 eV and 3.5 at 9.8 eV."]}, "run_times": {"this_property": ["Our DFT code, HSE06 single point with band energies (24 atoms, 18 k-points, bands at 10 k-points): 5.7 min on 16 vCPUs (Intel Xeon).", "Our DFT code, r²SCAN single point with independent-particle optics (24 atoms, 48 k-points, 208 bands, k·p interpolation between the k-points): 2.5 min on 4 vCPUs (Intel Xeon).", "Our DFT code, r²SCAN single point with independent-particle optics (24 atoms, 48 k-points, 1 k-point for the optics, 71 empty bands): 62 s on 4 vCPUs (Intel Xeon).", "Together these used 1.7 vCPU-hours."]}}